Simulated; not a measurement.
{"formula": "ScCu", "space_group": "Pm-3m", "property": "formation and cohesive energy", "units": {"formation energy": "eV per atom", "cohesive energy": "eV per atom"}, "notes": ["The measured volume is a single paper's, mostly at room temperature, and other papers' can differ from it by 1 or 2%.", "These energies are for 0 K, without zero-point motion, and without spin–orbit coupling unless their method names it.", "The starting structure is a measured one from the Crystallography Open Database, with 2 atoms in the primitive cell.", "A method without structure_from relaxed the crystal itself. Its time sums all of its runs on this crystal, with any search of magnetic orders. A method with structure_from starts from that ground state, whose runs its time leaves out, and so does one with relaxed_again_from, which then relaxes the crystal by its own method. Runs on elements and free atoms, which many crystals share, are mostly left out too. Machines differ, so like runs' times can differ severalfold. K-points are counted before symmetry."], "calculated": {"learned potentials": [{"method": "MACE-MPA-0 (a learned potential that was trained on PBE), at its own relaxed structure and not DFT's", "program": "UPET 0.3.1; MACE 0.3.16; ASE 3.30", "values": {"formation energy": -0.276}, "vCPU_hours": 0.37, "longest_run": "The learned potentials MACE-MPA-0, PET-MAD, PET-OMat and PET-OMATPES, relaxation in each (34 atoms): 37 s on 4 vCPUs (Intel Xeon)", "time_is_shared_with": ["PET-MAD", "PET-OMATPES", "PET-OMat"]}, {"method": "PET-MAD (a learned potential that was trained on r²SCAN), at its own relaxed structure and not DFT's", "program": "UPET 0.3.1; MACE 0.3.16; ASE 3.30", "values": {"formation energy": -0.29}, "vCPU_hours": 0.37, "longest_run": "The learned potentials MACE-MPA-0, PET-MAD, PET-OMat and PET-OMATPES, relaxation in each (34 atoms): 37 s on 4 vCPUs (Intel Xeon)", "time_is_shared_with": ["PET-OMATPES", "PET-OMat", "MACE-MPA-0"]}, {"method": "PET-OMat (a learned potential that was trained on PBE), at its own relaxed structure and not DFT's", "program": "UPET 0.3.1; MACE 0.3.16; ASE 3.30", "values": {"formation energy": -0.275}, "vCPU_hours": 0.37, "longest_run": "The learned potentials MACE-MPA-0, PET-MAD, PET-OMat and PET-OMATPES, relaxation in each (34 atoms): 37 s on 4 vCPUs (Intel Xeon)", "time_is_shared_with": ["PET-MAD", "PET-OMATPES", "MACE-MPA-0"]}, {"method": "PET-OMATPES (a learned potential that was trained on r²SCAN), at its own relaxed structure and not DFT's", "program": "UPET 0.3.1; MACE 0.3.16; ASE 3.30", "values": {"formation energy": -0.266}, "vCPU_hours": 0.37, "longest_run": "The learned potentials MACE-MPA-0, PET-MAD, PET-OMat and PET-OMATPES, relaxation in each (34 atoms): 37 s on 4 vCPUs (Intel Xeon)", "time_is_shared_with": ["PET-MAD", "PET-OMat", "MACE-MPA-0"]}], "the local density approximation": [{"method": "LDA", "program": "our DFT code", "notes": ["Its PAW files were made for PBE, and in tests two programs' LDA formation energies typically differed by 0.01 eV per atom, and by 0.02 in oxides."], "values": {"formation energy": -0.278}, "volume_above_measured_percent": -8.0, "vCPU_hours": 0.071, "longest_run": "Our DFT code, LDA relaxation (2 atoms, 6,912 k-points, 4 steps): 8 s on 4 vCPUs (Intel Xeon)"}], "GGAs": [{"method": "AM05", "program": "VASP 6.6.1", "values": {"formation energy": -0.248}, "volume_above_measured_percent": -3.7}, {"method": "BLYP", "program": "our DFT code", "values": {"formation energy": -0.358}, "volume_above_measured_percent": 3.6, "vCPU_hours": 0.077, "longest_run": "Our DFT code, BLYP single point (4 atoms, 1,024 k-points, spin-polarised, light settings): 9 s on 4 vCPUs (Intel Xeon)"}, {"method": "PBE", "program": "VASP 6.6.1", "values": {"formation energy": -0.286}, "volume_above_measured_percent": 0.3}, {"method": "PBE", "program": "our DFT code", "values": {"formation energy": -0.284}, "volume_above_measured_percent": 0.2, "vCPU_hours": 0.074, "longest_run": "Our DFT code, PBE relaxation (2 atoms, 6,912 k-points, 4 steps): 9 s on 4 vCPUs (Intel Xeon)"}, {"method": "PBEsol", "program": "our DFT code", "values": {"formation energy": -0.271}, "volume_above_measured_percent": -4.3, "vCPU_hours": 0.068, "longest_run": "Our DFT code, PBEsol relaxation (2 atoms, 6,912 k-points, 4 steps): 8 s on 4 vCPUs (Intel Xeon)"}, {"method": "PBEsol", "program": "VASP 6.6.1", "values": {"formation energy": -0.273}, "volume_above_measured_percent": -4.1}, {"method": "revPBE", "program": "our DFT code", "notes": ["Its formation energy is from hcp Sc (space group P6_3/mmc, ferromagnetic in revPBE, unlike the real metal) and fcc Cu (space group Fm-3m)."], "values": {"formation energy": -0.28}, "volume_above_measured_percent": 2.8, "vCPU_hours": 0.082, "longest_run": "Our DFT code, revPBE single point (4 atoms, 1,024 k-points, spin-polarised, light settings): 9 s on 4 vCPUs (Intel Xeon)"}, {"method": "RPBE", "program": "our DFT code", "notes": ["Its formation energy is from hcp Sc (space group P6_3/mmc, ferromagnetic in RPBE, unlike the real metal) and fcc Cu (space group Fm-3m)."], "values": {"formation energy": -0.279}, "volume_above_measured_percent": 3.8, "vCPU_hours": 0.081, "longest_run": "Our DFT code, RPBE single point (4 atoms, 1,024 k-points, spin-polarised, light settings): 10 s on 4 vCPUs (Intel Xeon)"}], "GGAs with dispersion forces": [{"method": "BEEF-vdW", "program": "VASP 6.6.1", "notes": ["Its formation energy is from hcp Sc (space group P6_3/mmc, ferromagnetic in BEEF-vdW, unlike the real metal) and fcc Cu (space group Fm-3m)."], "values": {"formation energy": -0.291}, "volume_above_measured_percent": 1.4}, {"method": "optB86b-vdW", "program": "VASP 6.6.1", "values": {"formation energy": -0.304}, "volume_above_measured_percent": -2.5}, {"method": "optB88-vdW", "program": "VASP 6.6.1", "values": {"formation energy": -0.333}, "volume_above_measured_percent": -1.4}, {"method": "PBE+D3", "program": "our DFT code", "values": {"formation energy": -0.273}, "volume_above_measured_percent": -4.8, "vCPU_hours": 0.08, "longest_run": "Our DFT code, PBE+D3 relaxation (2 atoms, 6,912 k-points, 4 steps): 9 s on 4 vCPUs (Intel Xeon)"}, {"method": "rev-vdW-DF2", "program": "VASP 6.6.1", "values": {"formation energy": -0.31}, "volume_above_measured_percent": -2.1}, {"method": "revPBE+D3", "program": "our DFT code", "values": {"formation energy": -0.252}, "volume_above_measured_percent": -6.8, "vCPU_hours": 0.081, "longest_run": "Our DFT code, revPBE+D3 relaxation (2 atoms, 6,912 k-points, 4 steps): 9 s on 4 vCPUs (Intel Xeon)"}, {"method": "rVV10", "program": "VASP 6.6.1", "values": {"formation energy": -0.302}, "volume_above_measured_percent": 0.5}, {"method": "vdW-DF-cx", "program": "VASP 6.6.1", "values": {"formation energy": -0.293}, "volume_above_measured_percent": -3.6}, {"method": "vdW-DF2", "program": "VASP 6.6.1", "values": {"formation energy": -0.358}, "volume_above_measured_percent": 5.5}, {"method": "vdW-DF3-opt2", "program": "VASP 6.6.1", "values": {"formation energy": -0.311}, "volume_above_measured_percent": -2.6}, {"method": "BEEF-vdW, with its ensemble's spread", "program": "VASP 6.6.1", "relaxed_again_from": "r²SCAN", "uncertainty_of_the_calculation": {"formation energy": 0.07}, "values": {"formation energy": -0.291}}], "meta-GGAs": [{"method": "LAK", "program": "VASP 6.6.1", "notes": ["Its formation energy is from hcp Sc (space group P6_3/mmc, ferromagnetic in LAK, unlike the real metal) and fcc Cu (space group Fm-3m)."], "values": {"formation energy": -0.245}, "volume_above_measured_percent": 2.4}, {"method": "MS2", "program": "VASP 6.6.1", "notes": ["Its formation energy is from hcp Sc (space group P6_3/mmc, ferromagnetic in MS2, unlike the real metal) and fcc Cu (space group Fm-3m)."], "values": {"formation energy": -0.259}, "volume_above_measured_percent": -2.2}, {"method": "revTPSS", "program": "VASP 6.6.1", "notes": ["In our tests this functional took one or more elements, which it isn't run on, to energies that seem too low by over 0.1 eV per atom. A compound could do the same."], "values": {"formation energy": -0.239}, "volume_above_measured_percent": -3.4}, {"method": "r²SCAN", "program": "our DFT code", "notes": ["Its formation energy is from hcp Sc (space group P6_3/mmc, ferromagnetic in r²SCAN, unlike the real metal; the moments lower it by about 40 meV per atom) and fcc Cu (space group Fm-3m)."], "values": {"formation energy": -0.27, "cohesive energy": 4.23}, "volume_above_measured_percent": -1.8, "vCPU_hours": 0.059, "H100_GPU_hours": 0.00084, "longest_run": "Our DFT code, r²SCAN single point (4 atoms, 1,024 k-points, spin-polarised, light settings): 7 s on 4 vCPUs (Intel Xeon 6975P-C)"}, {"method": "r²SCAN", "program": "VASP 6.6.1", "notes": ["Its formation energy is from hcp Sc (space group P6_3/mmc, ferromagnetic in r²SCAN, unlike the real metal; the moments lower it by about 40 meV per atom) and fcc Cu (space group Fm-3m)."], "values": {"formation energy": -0.269, "cohesive energy": 4.22}, "volume_above_measured_percent": -1.8}, {"method": "r²SCAN", "program": "ABINIT 10.8.3", "notes": ["Its formation energy is from hcp Sc (space group P6_3/mmc, ferromagnetic in r²SCAN, unlike the real metal; the moments lower it by about 40 meV per atom) and fcc Cu (space group Fm-3m)."], "values": {"formation energy": -0.275}, "volume_above_measured_percent": -1.5}, {"method": "r²SCAN+D3", "program": "our DFT code", "notes": ["Its formation energy is from hcp Sc (space group P6_3/mmc, ferromagnetic in r²SCAN+D3, unlike the real metal; the moments lower it by about 40 meV per atom) and fcc Cu (space group Fm-3m)."], "values": {"formation energy": -0.265}, "volume_above_measured_percent": -4.0, "vCPU_hours": 0.092, "longest_run": "Our DFT code, r²SCAN+D3 single point (4 atoms, 1,024 k-points, spin-polarised, light settings): 11 s on 4 vCPUs (Intel Xeon)"}, {"method": "r²SCAN+D4", "program": "our DFT code", "notes": ["Its formation energy is from hcp Sc (space group P6_3/mmc, ferromagnetic in r²SCAN+D4, unlike the real metal; the moments lower it by about 40 meV per atom) and fcc Cu (space group Fm-3m)."], "values": {"formation energy": -0.256}, "volume_above_measured_percent": -2.9, "vCPU_hours": 0.089, "longest_run": "Our DFT code, r²SCAN+D4 single point (4 atoms, 1,024 k-points, spin-polarised, light settings): 13 s on 4 vCPUs (Intel Xeon)"}, {"method": "r²SCAN+rVV10", "program": "our DFT code", "notes": ["Its formation energy is from hcp Sc (space group P6_3/mmc, ferromagnetic in r²SCAN+rVV10, unlike the real metal; the moments lower it by about 40 meV per atom) and fcc Cu (space group Fm-3m)."], "values": {"formation energy": -0.264, "cohesive energy": 4.44}, "volume_above_measured_percent": -2.9, "vCPU_hours": 0.089, "longest_run": "Our DFT code, r²SCAN+rVV10 relaxation (2 atoms, 6,912 k-points, 4 steps): 11 s on 4 vCPUs (Intel Xeon)"}, {"method": "SCAN", "program": "VASP 6.6.1", "notes": ["Its formation energy is from hcp Sc (space group P6_3/mmc, ferromagnetic in SCAN, unlike the real metal) and fcc Cu (space group Fm-3m)."], "values": {"formation energy": -0.347}, "volume_above_measured_percent": -2.9}], "hybrid functionals": [{"method": "B3LYP", "program": "our DFT code", "notes": ["Its formation energy is from hcp Sc (space group P6_3/mmc, ferromagnetic in the lowest state that our search found in B3LYP, unlike the real metal) and fcc Cu (space group Fm-3m)."], "values": {"formation energy": -0.322}, "volume_above_measured_percent": 2.6, "vCPU_hours": 0.75, "H100_GPU_hours": 0.00084, "longest_run": "Our DFT code, B3LYP relaxation (2 atoms, 1,372 k-points, 5 steps): 2.6 min on 16 vCPUs (Intel Xeon)"}, {"method": "HSE06", "program": "our DFT code", "notes": ["Its formation energy is from hcp Sc (space group P6_3/mmc, ferromagnetic in the lowest state that our search found in HSE06, unlike the real metal; the moments lower it by about 60 meV per atom) and fcc Cu (space group Fm-3m)."], "values": {"formation energy": -0.249}, "volume_above_measured_percent": 0.9, "vCPU_hours": 0.6, "H100_GPU_hours": 0.00084, "longest_run": "Our DFT code, HSE06 relaxation (2 atoms, 1,372 k-points, 4 steps): 2.0 min on 16 vCPUs (Intel Xeon)"}, {"method": "HSE06+D3", "program": "our DFT code", "notes": ["Its formation energy is from hcp Sc (space group P6_3/mmc, ferromagnetic in the lowest state that our search found in HSE06+D3, unlike the real metal; the moments lower it by about 60 meV per atom) and fcc Cu (space group Fm-3m)."], "values": {"formation energy": -0.251}, "volume_above_measured_percent": -5.6, "vCPU_hours": 0.51, "longest_run": "Our DFT code, HSE06+D3 relaxation (2 atoms, 1,372 k-points, 4 steps): 93 s on 16 vCPUs (Intel Xeon)"}, {"method": "HSEsol", "program": "our DFT code", "notes": ["Its formation energy is from hcp Sc (space group P6_3/mmc, ferromagnetic in the lowest state that our search found in HSEsol, unlike the real metal) and fcc Cu (space group Fm-3m)."], "values": {"formation energy": -0.254}, "volume_above_measured_percent": -2.5, "vCPU_hours": 0.38, "H100_GPU_hours": 0.00084, "longest_run": "Our DFT code, HSEsol relaxation (2 atoms, 1,372 k-points, 4 steps): 70 s on 16 vCPUs (AMD EPYC)"}, {"method": "PBE0", "program": "our DFT code", "notes": ["Its formation energy is from hcp Sc (space group P6_3/mmc, ferromagnetic in the lowest state that our search found in PBE0, unlike the real metal) and fcc Cu (space group Fm-3m)."], "values": {"formation energy": -0.239}, "volume_above_measured_percent": 0.6, "vCPU_hours": 0.39, "H100_GPU_hours": 0.00084, "longest_run": "Our DFT code, PBE0 relaxation (2 atoms, 1,372 k-points, 4 steps): 73 s on 16 vCPUs (AMD EPYC)"}, {"method": "r²SCAN0", "program": "our DFT code", "notes": ["Its formation energy is from hcp Sc (space group P6_3/mmc, ferromagnetic in the lowest state that our search found in r²SCAN0, unlike the real metal) and fcc Cu (space group Fm-3m)."], "values": {"formation energy": -0.236}, "volume_above_measured_percent": -0.5, "vCPU_hours": 0.6, "H100_GPU_hours": 0.00084, "longest_run": "Our DFT code, r²SCAN0 relaxation (2 atoms, 1,372 k-points, 4 steps): 2.0 min on 16 vCPUs (Intel Xeon)"}, {"method": "r²SCANh", "program": "our DFT code", "notes": ["Its formation energy is from hcp Sc (space group P6_3/mmc, ferromagnetic in the lowest state that our search found in r²SCANh, unlike the real metal; the moments lower it by about 75 meV per atom) and fcc Cu (space group Fm-3m)."], "values": {"formation energy": -0.258}, "volume_above_measured_percent": -1.3, "vCPU_hours": 0.56, "H100_GPU_hours": 0.00084, "longest_run": "Our DFT code, r²SCANh relaxation (2 atoms, 1,372 k-points, 4 steps): 1.9 min on 16 vCPUs (AMD EPYC)"}], "the RPA": [{"method": "RPA", "program": "VASP 6.6.1", "structure_from": "r²SCAN", "uncertainty_of_the_calculation": {"formation energy": 0.03, "cohesive energy": 0.15}, "notes": ["The RPA's orbitals, r²SCAN's and not PBEsol's, were chosen here partly because they matched measured energies and volumes slightly better, in tests that may have included this crystal."], "values": {"formation energy": -0.27, "cohesive energy": 3.86}}]}, "without_a_value": [{"methods": ["r²SCAN-L in VASP"], "why": "Our set-up doesn't run it."}, {"methods": ["OFR2 in VASP"], "why": "Our set-up doesn't run it."}, {"methods": ["AFQMC on cohesion, on r²SCAN in our DFT code"], "why": "Our set-up doesn't run it: As it's set up here, AFQMC walks closed shells at one k-point, so it takes only an insulator without moments, and this crystal isn't one."}, {"methods": ["diffusion Monte Carlo on cohesion, on r²SCAN in our DFT code"], "why": "Our set-up doesn't run it: As it's set up here, diffusion Monte Carlo takes only an insulator without moments, and this crystal isn't one."}]}